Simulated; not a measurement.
{"series": "Co(tmeda)Cl* → CoCl* + tmeda* (tmeda is tetramethylethylenediamine, C6H16N2) on CoSi(100)", "what_changes": "the layer that covers the face", "about": "These values are gathered from the members' own records, and the series may have further members that aren't given here. A pair of members is compared in the methods that have both. The methods disagree on it if two put it in opposite orders, each by more than any stated margin, and it's otherwise too close to tell if one is within that margin. Signs are counted likewise. A percentage is null where the mean size is within the margin. Agreement between methods doesn't show that they're right.", "quantities": [{"quantity": "the top above the reactants, in eV", "methods_and_checks": ["Plane-wave PAW DFT. rev-vdW-DF2 made the structures and vibrations, from starts that learned potentials proposed, and r²SCAN+rVV10, optB88-vdW and RPBE are single points on those structures. optB88-vdW is close kin to rev-vdW-DF2, so their agreement shows little. RPBE has no dispersion, so it binds large fragments too weakly, to the slab and to each other. A star marks what is adsorbed. Energies are electronic, with no zero-point energy unless they say so. PET-MAD ran with D3 dispersion. A covered cell keeps its whole layer, and no barrier to getting through that is counted. Against 15 barriers of small molecules on Ru, Rh, Ir and NiAl, derived from measurements (three are those of functionals that match molecular beams, one of them RPBE), the mean absolute error was 0.41 eV (46% of the mean size) in rev-vdW-DF2, 0.50 (55%) in r²SCAN+rVV10, 0.35 (39%) in optB88-vdW and 0.16 (18%) in RPBE. On average rev-vdW-DF2 put the 7 from the gas 0.56 eV (77%) too low, the 5 splittings on the surface 0.29 eV (31%) too low and the 3 recombinations 0.28 eV (22%) too high. In rev-vdW-DF2, 29 differences between them of over 0.2 eV (0.87 on average) were 58% off, and 86% had the right sign. So rev-vdW-DF2 missed our pass mark (0.2 eV and 25%, with differences under 50% off and 85% right in sign). RPBE met it. Trends between faces are barely tested. No measured case had a halogen, a precursor or a large ligand, or was on Mo or a silicide. That check is of clean faces. Among spectators only two values were checked, water's binding among O on Ru and CO's barrier to burning among O on Rh (with 0.44 of a layer, against the measured 0.5), and the mean absolute error was 0.18 eV (20% of the mean size) in rev-vdW-DF2, 0.33 (37%) in r²SCAN+rVV10, 0.18 (21%) in optB88-vdW and 0.27 (30%) in RPBE. These are too few for a pass."], "members": [{"member": "none", "rev-vdW-DF2": 0.65, "r²SCAN+rVV10": 0.81, "optB88-vdW": 0.61, "RPBE": 0.28}, {"member": "Si*, 24 in the cell, or 15.4 a nm²", "note": "The saddle's mode hardly changes the reacting Co–N distance, so it's mainly another motion, such as a turn, a slide or an approach to the slab. Its own record lists doubts.", "rev-vdW-DF2": 1.12, "r²SCAN+rVV10": 1.32, "optB88-vdW": 1.02, "RPBE": 0.6}], "agreement": {"margin": 0.05, "all methods but RPBE": {"on_each_member's_sign": {"agree": 2, "disagree": 0}, "on_each_pair's_order": {"agree": 1, "disagree": 0}}, "all methods": {"on_each_member's_sign": {"agree": 2, "disagree": 0}, "on_each_pair's_order": {"agree": 1, "disagree": 0}}, "r²SCAN+rVV10 against rev-vdW-DF2": {"on_each_member's_sign": {"agree": 2, "disagree": 0}, "on_each_pair's_order": {"agree": 1, "disagree": 0}, "mean_difference": 0.18, "mean_absolute_difference_as_percent_of_the_mean_size": 20.3, "mean_absolute_difference_in_changes_between_members_as_percent_of_their_mean_size": 8.5}, "optB88-vdW against rev-vdW-DF2": {"on_each_member's_sign": {"agree": 2, "disagree": 0}, "on_each_pair's_order": {"agree": 1, "disagree": 0}, "mean_difference": -0.07, "mean_absolute_difference_as_percent_of_the_mean_size": 7.9, "mean_absolute_difference_in_changes_between_members_as_percent_of_their_mean_size": 12.8}, "RPBE against rev-vdW-DF2": {"on_each_member's_sign": {"agree": 2, "disagree": 0}, "on_each_pair's_order": {"agree": 1, "disagree": 0}, "mean_difference": -0.445, "mean_absolute_difference_as_percent_of_the_mean_size": 50.3, "mean_absolute_difference_in_changes_between_members_as_percent_of_their_mean_size": 31.9}}}]}